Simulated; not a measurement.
{"formula": "RuBiAsO", "space_group": "P4/nmm", "property": "optical response and colour of a metal", "method": {"name": "r²SCAN", "program": "dft", "known_error": "In our tests on 21 metals, its reflectance near 633 nm missed the measured one by 4 percentage points in the median, but by 19 to 28 in copper, TiN and AuAl₂, and in an earlier test by 38 in VN."}, "notes": ["The spectrum is that of independent particles, without local fields or spin–orbit coupling. The free electrons' damping isn't calculated, but taken as 0.1 eV. The transitions between bands are smeared by 0.1 eV, and their lifetimes, which would smooth peaks and dips, are left out.", "A reflectance is a flat surface's at normal incidence, and the colour is that of its mirror reflection in daylight. They and ε are means over polarisations. The film is free-standing and has that mean ε, and the sunlight is AM1.5G. The sphere is far smaller than the wavelength, and a value for a range is a mean over photon energy.", "The lowest plasmon is taken as the first energy at which ε₁ rises through zero with an ε₂ under 2, or under 5 if that zero is sharp. The strongest peak of energy loss can lie far higher. Over 8 eV ε₁ often grazes zero, so the plasmon can be many eV wide, and another zero could have counted. Its energy hasn't been tested against measurement."], "structure": {"origin_choice": 2, "cell": {"a": 4.078, "c": 8.46}, "sites": [["Ru", "2a", 0.75, 0.25, 0], ["Bi", "2c", 0.25, 0.25, 0.3602], ["As", "2c", 0.25, 0.25, 0.8478], ["O", "2b", 0.75, 0.25, 0.5]], "relaxed_in": "r²SCAN", "starting_structure": "a calculated one from the Open Quantum Materials Database"}, "values": {"unscreened_plasma_energy_of_free_electrons_eV": 2.83, "least_unscreened_plasma_energy_over_polarisations_eV": 1.44, "polarisation_of_plasmon_and_onset": "across c", "lowest_plasmon_eV": 10.21, "interband_onset_eV": null, "reflectance_percent": {"450 nm": 44, "550 nm": 48, "633 nm": 48, "650 nm": 47}, "permittivity_at_633_nm": {"ε1": 12, "ε2": 20}, "interband_ε2": {"0.5 eV": 10, "0.75 eV": 11, "1 eV": 7.2, "1.25 eV": 8.9, "1.5 eV": 11, "2 eV": 19, "3 eV": 9.4, "5 eV": 14}, "colour_CIELAB": {"L*": 74, "a*": -1, "b*": 4, "C*": 4}, "sunlight_absorbed_by_an_opaque_piece_percent": 57, "daylight_through_a_10_nm_film_percent": 25, "width_of_hyperbolic_range_eV": 0.09, "absorption_of_a_small_sphere_in_water_um2_per_um3": {"400 to 700 nm": 14, "700 to 1350 nm": 3.7}, "mean_interband_ε2_from_800_to_2500_nm": 9.8}, "ground_state": {"method": "r²SCAN", "program": "dft", "energy_above_hull_meV_per_atom": 125, "magnetic_order": "none"}, "notes_on_the_results": {"notes": ["The free electrons' plasma energy is 2.83 eV (3.3 across c and 1.4 along c). The plasmon is given for light polarised across c, where the crystal conducts best. That polarisation's ε₁ first rises through zero at 0.82 eV, but with an ε₂ of 10 that is too damped to count as a plasmon. The lowest zero that is sharp, or has little loss, is the plasmon at 10.21 eV.", "Up to 8 eV, the mean ε₂ of the transitions between bands has local peaks of 15 at 0.6 eV, 19 at 2.0 eV and 14 at 5.0 eV. For light polarised across c, the ε₂ of the transitions between bands is already over 1 at 0.3 eV, the lowest energy that is looked at, so no onset is given. A clear window, in which it stays under 1 just above the plasmon, is looked for only where the plasmon lies under 5 eV.", "At 633 nm, by axis, ε is 13 + 23i across c and 10 + 13i along c. Depending on the polarisation, it reflects 51% across c and 41% along c, a contrast of 10 points.", "Between 0.5 and 5 eV, a small sphere of it in water absorbs with its most prominent peak at 3.08 eV, where its cross-section for each volume is 26 μm² per μm³ and ε is 0.82 + 9.5i for the polarisation that absorbs most. By 5 eV that cross-section has risen further, to 32. The sphere's plasmon needs ε₁ near −3.5 and a small ε₂.", "From 0.37 eV to 0.46 eV the crystal is hyperbolic: ε₁ is negative for one polarisation and positive for another, and in both larger in size than ε₂. The loss matters least at 0.41 eV, where ε is −34 + 24i across c and 10 + 6.8i along c. Its lower end is set by the positive ε₁, and just beyond it ε is 6.6 + 7.6i along c. Its upper end is set by the negative ε₁, and just beyond it ε is −20 + 21i across c."]}, "run_times": {"this_property": ["r²SCAN single point with independent-particle optics (8 atoms, 432 k-points, 106 bands, k·p interpolation between the k-points): 2.5 min on 4 vCPUs (Intel Xeon)."]}}